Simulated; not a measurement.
{"formula": "DyTaO4", "space_group": "P2/c", "property": "relaxed structure and formation energy", "method": {"name": "r²SCAN", "program": "our DFT code", "known_error": "On compounds of trivalent lanthanides with 4f in the core in our tests, it missed measured volumes by 1.5% and five formation enthalpies by 0.1 eV per atom on average. Its competing phases and elements may have used one too. Put on one zero, their energies agreed within 0.13 meV per atom in nine of ten, but about one magnetic run in fifty ended in another state."}, "notes": ["A learned potential took the relaxation's first steps, and DFT finished it. No distortion of lower symmetry was looked for, except any that an order of spins or orbitals brings, so the crystal may be unstable against one.", "The values with spin–orbit coupling rest on a further run, with no atom moved. All the others leave it out. In our tests on six compounds, our DFT code and VASP differed by 0.01 eV per atom on average in the coupling's effect on the formation energy.", "The hull is built from a list of measured and predicted phases of these elements, in the same method. Most of those were relaxed by a learned potential and then loosely by DFT, which in a few left the potential's cell as it was.", "A label such as O1 counts that element's sites, in the structure's order.", "Dy is calculated as trivalent, with its 4f electrons held in the core, so their moment and levels are left out. Its PAW file is pslibrary's, regenerated with an added f projector that was set by agreement with VASP.", "The gap in r²SCAN is usually too narrow, but the 4f levels that are left out, above all Pr's and Tb's, can really lie inside a wide gap, and make the real one narrower still.", "Its values with spin–orbit coupling are our DFT code's without it, plus the changes that VASP finds in r²SCAN, since our DFT code can't add it with our PAW files that hold 4f electrons in the core."], "structure": {"cell": {"a": 5.111, "b": 5.439, "c": 5.303, "beta": 96.5}, "sites": [["Dy", "2e", 0, 0.2351, 0.25], ["Ta", "2f", 0.5, 0.6958, 0.25], ["O", "4g", 0.2512, 0.0822, 0.599], ["O", "4g", 0.2673, 0.438, 0.9904]], "relaxed_in": "r²SCAN", "before_relaxation": {"source": "a calculated one from the Materials Project", "space_group": "P2/c", "cell": {"a": 5.115, "b": 5.447, "c": 5.305, "beta": 96.46}, "sites": [["Dy", "2e", 0, 0.2342, 0.25], ["Ta", "2f", 0.5, 0.6955, 0.25], ["O", "4g", 0.2507, 0.0821, 0.5986], ["O", "4g", 0.2674, 0.4376, 0.9916]]}}, "values": {"formation_energy_eV_per_atom": -3.583, "energy_above_hull_meV_per_atom": 0, "band_gap_eV": 4.57, "gap_is_direct": false, "least_direct_gap_eV": 4.98, "density_g_per_cm3": 9.24, "volume_Å3_per_atom": 12.2, "magnetic_order_without_4f_moments": "none", "formation_energy_with_spin_orbit_eV_per_atom": -3.565, "band_gap_with_spin_orbit_eV": 4.52, "least_direct_gap_with_spin_orbit_eV": 4.93, "dimensions_of_bonding": 3, "is_polar": false, "nearest_neighbours_Å": {"Ta–O": 1.87, "Dy–O": 2.29}, "neighbours": {"Dy": "8 O at 2.29 to 2.50 Å", "Ta": "6 O (2 at 1.87, 2 at 1.98 and 2 at 2.21 Å)", "O1": "1 Ta at 1.87 Å and 2 Dy at 2.29 and 2.35 Å", "O2": "2 Ta at 1.98 and 2.21 Å and 2 Dy at 2.33 and 2.50 Å"}, "shortest_distances_of_other_pairs_Å": {"Ta–Ta": 3.4, "Dy–Ta": 3.49, "Dy–Dy": 3.68}, "lowest_mixture_of_other_formulas": [{"formula": "DyTa3O9", "space_group": "P2_1/m", "share_of_atoms": 0.542, "formation_energy_eV_per_atom": -3.32, "structure_is_by_analogy": true}, {"formula": "Dy3TaO7", "space_group": "C222_1", "share_of_atoms": 0.458, "formation_energy_eV_per_atom": -3.74, "structure_is_from": "the Materials Project"}], "energy_above_that_mixture_meV_per_atom": -71}, "measured": ["The measured effective moment of the f ion is 10.64 μB, fitted from 50 to 300 K, by a Curie–Weiss fit, on a polycrystal (Kelly et al., arXiv:2603.09525, 2026).", "The measured static permittivity is 19.9, at room temperature, by infrared reflectivity, on a polycrystal (Dias et al., Journal of Alloys and Compounds, 2017).", "The measured electronic permittivity is 4.66, at room temperature, by infrared reflectivity, on a polycrystal (Dias et al., Journal of Alloys and Compounds, 2017).", "Measured: volume 12.36 Å³/atom (diffraction)."], "notes_on_the_results": {"notes": ["The formation energy is relative to hcp Dy (with weak ferromagnetic 5d moments in r²SCAN; another order or stacking of that metal may lie slightly lower), bcc Ta and O₂ molecules.", "Another structure of this formula, one from the Materials Project in space group C2/c, lies 4 meV per atom above the crystal, which counts as a tie, and has nearly the same volume.", "The relaxed crystal is itself among the listed phases, one from the Materials Project, and the Materials Project or the COD lists a sample in its space group.", "Formation energies here have false steps from one lanthanide to the next. In our tests against measurement, and relative to La₂O₃, the sesquioxides in plain r²SCAN are bound too weakly by 0.4 eV for each Pr, 0.25 for Nd and 0.1 for Sm, and too strongly for Tb to Tm. The steps are smaller in alloys. The energy above the hull mostly cancels these steps. These calculations overstate the lanthanides' contraction. In our r²SCAN tests against measured cells, insulators' volumes were typically 2% too large with Pr or Nd and 1 to 2% too small with Dy to Tm, against 0.5% too large with Y, La or Lu.", "No moments survive from a start with parallel spins.", "The band gap is indirect, from Γ to a point near k = (0.34, 0.5, 0.35). The least direct gap lies at a point near k = (0.27, 0.3, 0.29). Here k is in the reciprocal axes of the conventional cell.", "In VASP's r²SCAN, the gap with spin–orbit coupling is 4.52 eV, against 4.57 eV without it."]}, "run_times": {"relaxation_and_ground_state": ["The learned potential PET-OMat, first guess at the structure, which DFT may not use (12 atoms): 12 s on 4 vCPUs (AMD EPYC).", "Our DFT code, r²SCAN single point, 2 runs (12 atoms): 12 s (72 k-points, spin-polarised) and 15 s (280 k-points) on 4 vCPUs (AMD EPYC).", "Our DFT code, r²SCAN relaxation (12 atoms, 72 k-points, 6 steps): 13 s on 4 vCPUs (AMD EPYC).", "Our DFT code, r²SCAN single point with band energies (12 atoms, 72 k-points, bands at 148 k-points): 8 s on 16 vCPUs (AMD EPYC).", "Our DFT code, r²SCAN single point with band energies, 2 runs (12 atoms, 72 k-points): 10 s (bands at 39 k-points) and 11 s (bands at 44 k-points) on 4 vCPUs (AMD EPYC)."]}}